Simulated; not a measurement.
{"formula": "MgSnO3", "space_group": "R3c", "property": "doping limits", "method": {"name": "r²SCAN supercells of the charged native defects, at one k-point, corrected for their size, and set against HSE06's band edges", "program": "VASP 6.6.1, with our DFT code for the band edges and the permittivity, and pydefect 0.10.1 for the correction", "known_error": "Where two crystals' limits differed by 0.75 eV or more, the one with the lower value had reached the higher measured carrier density in 26 of 26 p-type pairs, mostly against three oxides, and 36 of 47 n-type ones, and in wide gaps the limits can be too hopeful by 0.7 eV or more."}, "notes": ["The limits are from vacancies of Mg, Sn and O; interstitial Mg, Sn and O; the antisites O on Mg, O on Sn, Mg on O, Sn on O, Sn on Mg and Mg on Sn. Net charges are in brackets, with any spin. With its electrons paired, each is taken at its usual charges, or, if it has none, at growing charges of both signs, up to one that is too great for it, and beyond 4 only as far as its ions' full charges lead. Unpaired electrons are tried where one of those states has a level for them. A listed state needn't be the defect's stable one anywhere in the gap, and at a high charge may include carriers that the host traps beside it. The supercell has 80 atoms, and its images lie 10.5 Å apart. There, at one mean-value k-point, away from Γ, VASP relaxed 77 defect structures with PBEsol, and then, with r²SCAN, each defect's best at each charge that it held. A relaxation stops, often at its first step in the second functional, once it is predicted to gain under 4 meV more in the first or 8 meV in the second, and that gain is counted. One that runs out of steps may have up to 50 meV left. The size correction (after Kumagai and Oba) uses a static permittivity of 9.7 to 12.4 by axis.", "A limit is the Fermi level at which the first of these native defects costs nothing, and says nothing of whether a dopant dissolves or is shallow.", "The remaining notes are on the crystal's structure and ground state.", "The gap in r²SCAN is typically 20 to 30% too narrow, by our tests."], "caution": "Some of these results are doubtful; see the notes after them.", "structure": {"cell": {"a": 5.238, "c": 14.04}, "sites": [["Mg", "6a", 0, 0, 0], ["Sn", "6a", 0, 0, 0.2091], ["O", "18b", 0.0355, 0.3635, 0.2741]], "relaxed_in": "r²SCAN", "starting_structure": "a calculated one from the Alexandria database"}, "values": {"host_band_gap_eV": 4.14, "p_type_limit_above_valence_band_eV": 1.98, "n_type_limit_below_conduction_band_eV": -0.28, "growth_for_these_limits": "the best for each doping"}, "ground_state": {"method": "r²SCAN", "program": "our DFT code", "energy_above_hull_meV_per_atom": 6, "magnetic_order": "none"}, "notes_on_the_results": {"notes": ["Aligned by the mean electrostatic potential, HSE06's valence-band top lies 0.81 eV below r²SCAN's, and its conduction-band bottom 0.13 eV above r²SCAN's, whose gap is 3.20 eV with the supercell's settings. These values leave out spin–orbit coupling, which hardly changes the ground state's gap. The chemical potentials are bounded by the crystal's competing phases, calculated in our DFT code with r²SCAN at 0 K, and by O₂ at 1000 K and 1 bar, with free energies from CODATA and the NIST-JANAF tables. Any lower form of its own formula is ignored. These energies put the crystal 6 meV per atom above its competing phases of other formulas, which is within the functional's error, so it is taken as level with them, which narrows the chemical potentials' range or fixes them.", "p-type limit: 1.98 eV, counted from the valence-band top into the gap. With the Fermi level there, Sn on Mg (2+) costs nothing. This is with chemical potentials, counted from the elements at 0 K, of −4.88 eV for Mg, −3.41 eV for Sn and −1.10 eV for O, in equilibrium with O₂ gas at 1000 K and 1 bar, solid SnO₂ from the Materials Project and solid Mg₂SnO₄ from Alexandria. The limit depends on how stable solid Mg₂SnO₄ really is, for which only a predicted structure was used.", "In that growth, with the Fermi level at the valence-band top, the formation energies, in the order in which the donors would pin it, are −3.97 eV for Sn on Mg (2+), −2.37 eV for interstitial Mg (2+), −1.81 eV for the O vacancy (2+), −2.85 eV for interstitial Sn (4+), −2.25 eV for Mg on O (4+), −0.40 eV for Mg on O (3+, spin 1/2), −0.71 eV for Sn on O (6+), −0.54 eV for Sn on O (5+, spin 1/2), −0.02 eV for Sn on O (4+), 0.62 eV for interstitial Sn (3+, spin 1/2), 0.78 eV for the O vacancy (+, spin 1/2), 1.63 eV for Mg on O (2+), 2.78 eV for Sn on O (3+, spin 1/2), 3.02 eV for interstitial Sn (2+), 4.91 eV for O on Mg (3+, spin 1/2), 5.51 eV for O on Sn (3+, spin 3/2), 4.38 eV for O on Mg (2+, spin 1), 5.86 eV for Sn on O (2+), 6.16 eV for O on Sn (2+, spin 2), 5.01 eV for O on Mg (+, spin 1/2), 7.38 eV for O on Sn (+, spin 1/2) and 9.68 eV for Sn on O (+, spin 1/2). Where a defect costs more at a greater charge, by these energies it never takes that charge with the Fermi level in the gap. Sn on Mg (2+) has 6 O at 2.03 to 2.14 Å, where Mg had 6 O at 2.04 to 2.18 Å.", "n-type limit: −0.28 eV, counted from the conduction-band bottom into the gap, and so inside the band. Only with the Fermi level there would Mg on Sn (2−) cost nothing. In a gap this wide, the error in that edge leaves it open whether n-type doping is hindered. This is with chemical potentials, counted from the elements at 0 K, of −3.18 eV for Mg, 0.00 eV for Sn and −2.80 eV for O, in equilibrium with elemental Sn, solid SnO₂ from the Materials Project and solid Mg₂SnO₄ from Alexandria.", "In that growth, with the Fermi level at the conduction-band bottom, the formation energies, in the order in which the acceptors would pin it, are 0.57 eV for Mg on Sn (2−), 1.61 eV for the Mg vacancy (2−), 5.81 eV for the Sn vacancy (4−), 7.60 eV for O on Mg (4−), 3.81 eV for interstitial O (2−), 6.58 eV for the Sn vacancy (3−, spin 1/2), 7.14 eV for O on Mg (3−, spin 1/2), 10.79 eV for O on Sn (4−), 3.04 eV for Mg on Sn (−, spin 1/2), 9.92 eV for O on Sn (3−, spin 1/2), 6.63 eV for O on Mg (2−), 3.97 eV for the Mg vacancy (−, spin 1/2), 4.69 eV for interstitial O (−, spin 1/2), 10.64 eV for O on Sn (2−), 8.03 eV for O on Mg (−, spin 1/2) and 12.04 eV for O on Sn (−, spin 1/2). Where a defect costs more at a greater charge, by these energies it never takes that charge with the Fermi level in the gap. Mg on Sn (2−) has 6 O at 2.05 to 2.17 Å, where Sn had 6 O at 2.03 to 2.13 Å.", "HSE06 often falls short in a gap this wide. DD-RSH-CAM, a hybrid whose exact exchange follows the crystal's screening in r²SCAN, puts the band edges 5.6 eV apart, by our DFT code and without spin–orbit coupling. In oxides that is often 0.5 eV or more too wide. With its edges in place of HSE06's, the same defects would give a p-type limit of 3.10 eV and an n-type limit of 0.02 eV. In our tests on four oxides and nitrides, published n-type limits lay within about 0.2 eV of DD-RSH-CAM's, and three p-type ones between the two hybrids'.", "O on Mg (4+) and O on Sn (4+) are left out, since each doesn't hold that charge here, and takes electrons from the valence band or from distant atoms. O on Sn (6−), O on Sn (5−), Mg on O (2−), Mg on O (−), Sn on O (2−) and Sn on O (−) are left out, since each doesn't hold that charge here, and gives electrons to the conduction band or to distant atoms. Whether a defect holds a charge was tested only in PBEsol or r²SCAN, so a state that is left out might be held with the Fermi level between r²SCAN's band edge and HSE06's. The n-type limit lies beyond r²SCAN's own band edge, so such a state could pin the Fermi level sooner. A hole or an electron in a wide orbital that is made of a band's own states is taken to move with that band's edge from r²SCAN to HSE06. The formation energies above include that change, which is 0.13 eV for interstitial Sn (3+, spin 1/2) and 0.81 eV for O on Mg (3+, spin 1/2)."]}, "run_times": {"this_property": ["Our DFT code, r²SCAN single point (10 atoms, 108 k-points): 7 s on 4 vCPUs (AMD EPYC).", "Our DFT code, HSE06 single point with band energies (10 atoms, 4×4×4 k-mesh, bands at 2 k-points): 19 s on 16 vCPUs (AMD EPYC).", "Our DFT code, r²SCAN single point with band energies (10 atoms, 196 k-points, bands at 4 k-points): 9 s on 4 vCPUs (AMD EPYC).", "Our DFT code, r²SCAN DFPT Γ-point phonons, permittivity and Born charges with their ground state (10 atoms, 108 k-points, further k-points of its own for the field's response): 22 s on 16 vCPUs (AMD EPYC).", "pydefect, finite-size charge corrections, 120 runs: 2 to 4 s each on 4 vCPUs, summing to 4.4 min.", "Our DFT code, r²SCAN DFPT permittivity and Born charges with their ground state (10 atoms, 108 k-points, further k-points of its own for the field's response): 30 s on 4 vCPUs (AMD EPYC).", "Our DFT code, RPA@r²SCAN dielectric matrix at one q-point with its ground state (10 atoms, 4 k-points, 998 empty bands, 150 eV screening cutoff): 8 s on 16 vCPUs (AMD EPYC).", "Our DFT code, DD-RSH-CAM single point (10 atoms, 4×4×4 k-mesh): 18 s on 16 vCPUs (AMD EPYC).", "Our DFT code, DD-RSH-CAM's screened stand-in single point with band energies (10 atoms, 4×4×4 k-mesh, bands at 2 k-points): 31 s on 16 vCPUs (AMD EPYC).", "Its runs, timed or not, include those on the perfect crystal, and any on an element, but not those behind its hull of competing phases."]}}